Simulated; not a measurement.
{"formula": "ScTiAl2", "space_group": "P4/mmm", "property": "optical response and colour of a metal", "method": {"name": "r²SCAN", "program": "dft", "known_error": "In our tests on 21 metals, its reflectance near 633 nm missed the measured one by 4 percentage points in the median, but by 19 to 28 in copper, TiN and AuAl₂, and in an earlier test by 38 in VN."}, "notes": ["The spectrum is that of independent particles, without local fields or spin–orbit coupling. The free electrons' damping isn't calculated, but taken as 0.1 eV. The transitions between bands are smeared by 0.1 eV, and their lifetimes, which would smooth peaks and dips, are left out.", "A reflectance is a flat surface's at normal incidence, and the colour is that of its mirror reflection in daylight. They and ε are means over polarisations. The film is free-standing and has that mean ε, and the sunlight is AM1.5G. The sphere is far smaller than the wavelength, and a value for a range is a mean over photon energy.", "These are the figures of the magnetic order that is given, and can change much with that order. The plasma energy and colour can be far off if the moments are false.", "The lowest plasmon is taken as the first energy at which ε₁ rises through zero with an ε₂ under 2, or under 5 if that zero is sharp. The strongest peak of energy loss can lie far higher. Over 8 eV ε₁ often grazes zero, so the plasmon can be many eV wide, and another zero could have counted. Its energy hasn't been tested against measurement."], "caution": "The crystal's structure or ground state is in some doubt; see the notes after the results.", "structure": {"cell": {"a": 2.916, "c": 8.273}, "sites": [["Sc", "1a", 0, 0, 0], ["Ti", "1b", 0, 0, 0.5], ["Al", "2h", 0.5, 0.5, 0.2642]], "relaxed_in": "r²SCAN", "starting_structure": "a calculated one from the Alexandria database"}, "values": {"unscreened_plasma_energy_of_free_electrons_eV": 4.37, "least_unscreened_plasma_energy_over_polarisations_eV": 4.14, "polarisation_of_plasmon_and_onset": "none, as they are those of the mean ε", "lowest_plasmon_eV": 15.46, "interband_onset_eV": null, "reflectance_percent": {"450 nm": 47, "550 nm": 52, "633 nm": 53, "650 nm": 53}, "permittivity_at_633_nm": {"ε1": 0.82, "ε2": 20}, "interband_ε2": {"0.5 eV": 26, "0.75 eV": 28, "1 eV": 27, "1.25 eV": 25, "1.5 eV": 20, "2 eV": 19, "3 eV": 13, "5 eV": 11}, "colour_CIELAB": {"L*": 77, "a*": 0, "b*": 4, "C*": 4}, "sunlight_absorbed_by_an_opaque_piece_percent": 45, "daylight_through_a_10_nm_film_percent": 26, "width_of_hyperbolic_range_eV": 0.0, "absorption_of_a_small_sphere_in_water_um2_per_um3": {"400 to 700 nm": 17, "700 to 1350 nm": 6.1}, "mean_interband_ε2_from_800_to_2500_nm": 26}, "ground_state": {"method": "r²SCAN", "program": "dft", "energy_above_hull_meV_per_atom": 25, "magnetic_order": "ferrimagnetic", "kind_of_order_is_decided_in_this_method": false}, "notes_on_the_results": {"notes": ["The free electrons' plasma energy is 4.37 eV (4.5 across c and 4.1 along c). The mean ε₁ first rises through zero at 1.01 eV, but with an ε₂ of 29 that is too damped to count as a plasmon. The lowest zero that is sharp, or has little loss, is the plasmon at 15.46 eV.", "Up to 8 eV, the mean ε₂ of the transitions between bands has a local peak of 13 at 6.0 eV. It is already over 1 at 0.3 eV, the lowest energy that is looked at, so no onset is given. A clear window, in which it stays under 1 just above the plasmon, is looked for only where the plasmon lies under 5 eV.", "At 633 nm, by axis, ε is 1.6 + 21i across c and −0.65 + 17i along c.", "Between 0.5 and 5 eV, a small sphere of it in water absorbs with its most prominent peak at 4.36 eV, where its cross-section for each volume is 49 μm² per μm³ and ε is −0.21 + 5.4i for the polarisation that absorbs most. The sphere's plasmon needs ε₁ near −3.5 and a small ε₂.", "From 2.13 eV to 3.21 eV, ε₁ is negative for one polarisation and positive for another, and that is the widest of several such stretches. But to count as hyperbolic it has to be larger in size than ε₂ in both, and no such range is 0.05 eV wide. Within that stretch it comes nearest at 2.80 eV, where ε is 0.89 + 13i across c and −1.9 + 14i along c.", "The remaining notes are on the crystal's structure and ground state.", "DFT often gives a metal weak moments that the real one lacks, so this one's may not be real."]}, "run_times": {"this_property": ["r²SCAN single point with independent-particle optics (4 atoms, 3,072 k-points, 1,536-point k-mesh for the optics, 48 bands, k·p interpolation between the k-points, spin-polarised): 1.7 min on 4 vCPUs (AMD EPYC)."]}}